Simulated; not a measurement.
{"formula": "Nb2VW8", "space_group": "C2/m", "property": "electric field gradients and quadrupole couplings", "method": {"name": "r²SCAN", "program": "dft", "known_error": "In our tests on 74 crystals, 83 quadrupole couplings of various elements lay typically 10% from the measured ones, and within 25% four times in five, though small ones can be far off."}, "notes": ["The gradients are for atoms at rest. Vzz is the tensor's principal value of largest size. A coupling is the size of eQVzz/h, for the isotope's tabulated quadrupole moment Q (Stone, IAEA, INDC(NDS)-0833, 2021). A site's number counts its element's sites in the structure's order.", "Spin–orbit coupling is left out, which can move the gradients at and beside W. In our tests it moved some heavy elements' by next to nothing, and Bi's in Bi₂Se₃ by over half.", "We haven't compared a gradient at W1, W2, W3 and W4 with measurement, so the known error doesn't cover it."], "caution": "Some of these results are doubtful; see the notes after them.", "values": {"sites": {"Nb": {"Vzz_1e21_V_per_m2": 2.54, "asymmetry": 0.71, "Vzz_axis": "at 35° to its shortest bond (to W)", "isotope": "93Nb", "quadrupole_coupling_size_MHz": 19.7, "highest_NQR_line_MHz": 3.14}, "V": {"Vzz_1e21_V_per_m2": -0.47, "asymmetry": 0.04, "isotope": "51V", "quadrupole_coupling_size_MHz": 0.596, "highest_NQR_line_MHz": 0.128}, "W1": {"Vzz_1e21_V_per_m2": 4.74, "asymmetry": 0.9}, "W2": {"Vzz_1e21_V_per_m2": -3.99, "asymmetry": 0.96}, "W3": {"Vzz_1e21_V_per_m2": 8.07, "asymmetry": 0.99}, "W4": {"Vzz_1e21_V_per_m2": -6.59, "asymmetry": 0.11}}}, "structure": {"cell": {"a": 16.176, "b": 3.17, "c": 7.102, "beta": 105.3}, "sites": [["Nb", "4i", 0.2729, 0, 0.3609], ["V", "2a", 0, 0, 0], ["W", "4i", 0.0886, 0, 0.4504], ["W", "4i", 0.18, 0, 0.9103], ["W", "4i", 0.3675, 0, 0.8245], ["W", "4i", 0.4557, 0, 0.2715]], "relaxed_in": "r²SCAN", "starting_structure": "a calculated one from the Alexandria database"}, "ground_state": {"method": "r²SCAN", "program": "dft", "energy_above_hull_meV_per_atom": 17, "magnetic_order": "none"}, "notes_on_the_results": {"notes": ["At Nb, a coarser mesh of k-points changes the gradient by 9%.", "By Löwdin's projections, Nb's d orbitals hold 4.40 electrons, and dxy + dx²−y² − (dxz + dyz)/2 − dz² is −0.02, with z along the axis of Vzz. These counts move charge from anions to cations, so they compare only between sites with like neighbours, and to about 0.03 electron. A positive imbalance makes Vzz more positive, but uneven p orbitals, which aren't counted, often outweigh it.", "At V, W1, W2, W3 and W4, a coarser mesh of k-points may change the gradient by up to a quarter, or by 0.04 × 10²¹ V/m² where it is small.", "Where the asymmetry is near 1, Vzz's sign and axis say little."]}, "run_times": {"this_property": ["r²SCAN single point with electric field gradients, 2 runs (11 atoms): 15 s (560 k-points) and 41 s (1,323 k-points) on 16 vCPUs.", "r²SCAN single point (11 atoms, 560 k-points): 23 s on 16 vCPUs (AMD EPYC).", "Together these used 21 vCPU-minutes."]}}